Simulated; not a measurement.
{"formula": "Rb2RhF5", "space_group": "P4/mmm", "property": "electric field gradients and quadrupole couplings", "method": {"name": "r²SCAN", "program": "dft", "known_error": "In our tests on 74 crystals, 83 quadrupole couplings of various elements lay typically 10% from the measured ones, and within 25% four times in five, though small ones can be far off."}, "notes": ["The gradients are for atoms at rest. Vzz is the tensor's principal value of largest size. A coupling is the size of eQVzz/h, for the isotope's tabulated quadrupole moment Q (Stone, IAEA, INDC(NDS)-0833, 2021). A site's number counts its element's sites in the structure's order."], "caution": "The crystal's structure or ground state is in some doubt; see the notes after the results.", "values": {"sites": {"Rb": {"Vzz_1e21_V_per_m2": 3.0, "asymmetry": 0.66, "Vzz_axis": "at right angles to c", "isotope": "87Rb", "quadrupole_coupling_size_MHz": 9.67, "highest_NQR_line_MHz": 5.17}, "Rh": {"Vzz_1e21_V_per_m2": 12.9, "asymmetry": 0.0}, "F1": {"Vzz_1e21_V_per_m2": 21.7, "asymmetry": 0.0}, "F2": {"Vzz_1e21_V_per_m2": 15.1, "asymmetry": 0.04}}}, "structure": {"cell": {"a": 6.195, "c": 3.982}, "sites": [["Rb", "2e", 0, 0.5, 0.5], ["Rh", "1a", 0, 0, 0], ["F", "1b", 0, 0, 0.5], ["F", "4j", 0.2254, 0.2254, 0]], "relaxed_in": "r²SCAN", "starting_structure": "a calculated one from the Alexandria database"}, "ground_state": {"method": "r²SCAN", "program": "dft", "energy_above_hull_meV_per_atom": 27, "magnetic_order": "none"}, "notes_on_the_results": {"notes": ["The remaining notes are on the crystal's structure and ground state.", "The crystal lies 27 meV per atom above another structure of this formula, one built by analogy with a form of Rb₂FeF₅, in space group P2_12_12_1.", "In our tests on compounds of Rh, Ir, Pd, Pt or Au with oxygen or a halogen, so narrow a gap in r²SCAN was typically 45 to 65% narrower than HSE06's, which may itself be too wide."]}, "run_times": {"this_property": ["r²SCAN single point with electric field gradients (8 atoms, 250 k-points): 4 s on 4 vCPUs (AMD EPYC)."]}}